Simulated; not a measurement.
{"property": "capture of carriers at a defect's level", "host": "diamond", "formula": "C", "space_group": "Fd-3m", "defect": "Al on a site of C next to a vacancy of C", "symbol": "Al_C–v_C", "level": "(+1/0)", "series": ["Capture at the levels of Al_C–v_C in diamond", "Capture at the (+1/0) level of Al_C in diamond, alone and with a neighbouring defect", "Capture at the (+1/0) level of v_C in diamond, alone and with a neighbouring defect"], "method": "Every value is calculated by DFT, and not measured, in our plane-wave PAW DFT code. Each is under its method's name: the screened hybrid HSE06; DD-r²SCAN, which is r²SCAN with a share of 1/ε∞ = 0.173 of unscreened exact exchange; the middle-range hybrid HISS; or plain r²SCAN, whose gap is too narrow. The cell has 216 sites, on r²SCAN's lattice, with a shifted 2×2×2 k-mesh and smooth cutoffs centred on 390 eV (HSE06, DD-r²SCAN, HISS and r²SCAN). Each charge's start came from a search of many sites, shapes and spins in r²SCAN and HSE06, on an earlier build. HSE06 relaxed those starts. To find two states that a downhill path joins, one charge's structure is then given the other charge and relaxed. Each method relaxed both states at those spins, and followed each along the line through the minima, with closed shells kept unpolarised. Lower electronic states were searched for at both minima's structures, and not at the other points. The points take a looser SCF tolerance than the default, which moved a test's energy by under 0.2 meV. Where the carrier leaves its orbital on the defect, the difference of the two curves is extended as a straight line. Levels have Kumagai and Oba's correction (Phys. Rev. B 89, 195205), and count from that method's own band edges. Cross-sections follow Alkauskas, Yan and Van de Walle (Phys. Rev. B 90, 075202), on each method's anharmonic curves. All take HSE06's electron–phonon coupling with the bands within 26 meV of the edge, uncorrected for the cell's charge, and a point charge's Sommerfeld factor at HSE06's harmonic mean mass. That analysis is by our own code. There is no spin–orbit coupling, dispersion term, vibrational entropy or narrowing of the gap by vibrations.", "lab_check": {"result": "This kind missed most of the marks that were set before it was compared with measurements. Only its levels passed. The figures are HSE06's, mostly for Si, Ge and GaN, and no gate oxide or silicon nitride was checked.", "levels": "Passed in HSE06 and DD-r²SCAN, and missed in the other two. 55 of 57 were found, and missed by 0.13 eV on average (10% of the gap), and by up to 0.67. DD-r²SCAN's missed by 0.13, HISS's by 0.18 and r²SCAN's by 0.28. Differences within a host missed by 0.14 eV, which is 90% of their mean size, though those over 0.2 eV had the right sign in 93% of pairs. The only three in oxides (Ga₂O₃ and ZnO) were all about 0.4 eV too shallow (34 to 71% of their depth). HSE06's gaps of GaN and AlN are 8% too narrow, and the other hybrids' 5 to 16% too wide. Oxides' gaps may be further off.", "relaxation_energies": "Missed. 20 were too large by 0.17 eV on average (53% of the measured mean), as an offset and not a factor, and the other hybrids' were larger still. In GaN about 0.07 eV of that comes from how the measured ones are defined. Changes within a host were good to 28%, and those over 0.1 eV had the right sign in 96% of pairs. Ten phonon energies were 37% too low, largely as they leave out the ions beyond the cell.", "light": "Missed. All 16 energies were too low, by 0.45 eV on average (17%; DD-r²SCAN's missed by 12% and HISS's by 11%) and by up to 1.3 in ZnO, though changes over 0.2 eV within a host all had the right sign. Ten widths in GaN were within 11% on average, but their order was unreliable.", "cross_sections": "Missed badly. 30 of 44 got a value. The 16 that release under three times their relaxation energy were off by a median factor of 10, and by up to 10⁵. The other 14 were off by a median factor of about 6,000, and by up to 10¹⁰ or more, nearly all too low, as were all 7 at attractive centres.", "barriers": "Missed. The cross-sections' own had a value for only 11, which missed by 0.02 eV on average, or as much as their size. Of the 16 classical barriers on the curves, 8 were under 0.1 eV, and the rest were 0.12 to 2.3 eV. So a high barrier or a small cross-section here doesn't show that the real capture is slow."}, "known_error": "A random sample, of 69 levels of 25 defects, was repeated in HSE06 in a cell about twice as large, at one k-point. In gaps over 2 eV the levels moved by 0.3% of the gap on average, the relaxation energies by 1.5% of their mean and the barriers by 5% of theirs. In narrower gaps those were 1.3%, 7% and 27%, the last mostly in a few cases. Cross-sections typically moved under twofold, but at worst by over 10⁵ (in Ge). By the later, fuller set of those repeats, about one in nine distances between the minima, and one in seven Huang–Rhys factors, moved by 10% or more. Searching 26 crossings in all coordinates changed their barriers by about 20% of their mean, and lowered 5 by over 0.1 eV. In a small cell, VASP's HSE06 repeated 172 sums of the two relaxation energies to 0.3% of their mean in the wider gaps, and to 0.5% in the narrower. In one more it ended in another electronic state, and was 55% higher. A barrier that rests on an extended curve is rough. Searching 61 defects again, with three times the random moves, found a lower state at 7 of their 183 stable charges (4%).", "definitions": "Q is the mass-weighted distance along the straight line from the higher charge's minimum (x = 0) to the lower's (x = 1). A charge's relaxation energy is its energy at the other's structure above its own minimum. Its phonon energy is from the cell's curvature along Q about that minimum, and its Huang–Rhys factor counts the phonons in its relaxation. A barrier on the curves is the least classical energy at which the two states meet, with the carrier at its band's edge. Tunnelling or a crossing off the line can make a real activation energy far lower, and a repulsive centre's field adds to it. Marcus's is (released − λ)²/4λ, for the mean relaxation energy λ, where the two are within twofold. A capture is inverted if it releases more than the final charge's relaxation energy. Light's energies are vertical ones, between the level and that band's edge. They're given where they lie in the gap and both charges keep the carrier on the defect, and don't show that it glows. A width is at half height, for a Gaussian. It takes one vibration along the line for all those in the cell, and so is narrower than they would give wherever soft and stiff ones both take part. A cross-section is for direct capture by many phonons alone, into one final structure, and is the coefficient over √(3kT/m), with the density-of-states mass. It leaves out capture through excited or hydrogen-like states, other vibrations, Auger capture and light, so a real one can be far larger. The carrier is taken to be in its band, though many oxides trap holes by themselves. A host's atom between the sites, with an empty site beside it, has sometimes just swung aside by about 1 Å, with its bonds whole. A small v is a vacancy.", "notes_with_values_in_HSE06_unless_they_name_another_method": ["Some of these results are doubtful; see the notes after them."], "band_gap_eV": {"HSE06": 5.29, "DD-r²SCAN": 5.59, "HISS": 6.02, "r²SCAN": 4.36}, "level_above_valence_band_eV": {"HSE06": 0.67, "DD-r²SCAN": 0.78, "HISS": 0.87, "r²SCAN": 0.32}, "distance_between_the_minima_u½Å": {"HSE06": 0.46, "DD-r²SCAN": 0.53, "HISS": 0.66, "r²SCAN": 0.19}, "longest_move_of_an_atom_Å": {"HSE06": 0.06, "DD-r²SCAN": 0.08, "HISS": 0.1, "r²SCAN": 0.02}, "states": [{"charge": 1, "net_spin_μB": 0, "structure_in_HSE06": "One Al lies about midway between a 4-fold site of C and a 4-fold site of C, both empty, with 12 C at 2.05 to 2.66 Å. Only an atom's twelve nearest neighbours are counted, and others may be as near as the last.", "relaxation_energy_eV": {"HSE06": 0.14, "DD-r²SCAN": 0.18, "HISS": 0.26, "r²SCAN": 0.04}, "phonon_energy_meV": {"HSE06": 74, "DD-r²SCAN": 72, "HISS": 69, "r²SCAN": 100}, "Huang_Rhys_factor": {"HSE06": 1.9, "DD-r²SCAN": 2.5, "HISS": 3.8, "r²SCAN": 0.43}}, {"charge": 0, "net_spin_μB": 1, "structure_in_HSE06": "One Al lies about midway between a 4-fold site of C and a 4-fold site of C, both empty, with 6 C at 1.97 to 2.07 Å.", "relaxation_energy_eV": {"HSE06": 0.14, "DD-r²SCAN": 0.18, "HISS": 0.27, "r²SCAN": 0.04}, "phonon_energy_meV": {"HSE06": 78, "DD-r²SCAN": 77, "HISS": 78, "r²SCAN": 101}, "Huang_Rhys_factor": {"HSE06": 1.8, "DD-r²SCAN": 2.3, "HISS": 3.5, "r²SCAN": 0.42}}], "electron_capture": {"reaction": "Al_C–v_C(+1) + e⁻ → Al_C–v_C(0)", "centre": "attractive", "energy_released_eV": {"HSE06": 4.62, "DD-r²SCAN": 4.81, "HISS": 5.15, "r²SCAN": 4.04}, "barrier_rests_on_an_extended_curve_in": "HSE06, DD-r²SCAN, HISS and r²SCAN", "barrier_on_the_curves_eV": {"HSE06": "over 2.5", "DD-r²SCAN": "over 2.5", "HISS": "over 2.5", "r²SCAN": "over 2.5"}, "Marcus's_barrier_eV": {"HSE06": "over 2.5", "DD-r²SCAN": "over 2.5", "HISS": "over 2.5", "r²SCAN": "over 2.5"}, "emitted_light_eV": {"HSE06": 4.48, "DD-r²SCAN": 4.63, "HISS": 4.87, "r²SCAN": 3.99}, "its_width_at_0_K_eV": {"HSE06": 0.23, "DD-r²SCAN": 0.25, "HISS": 0.3}, "absorbed_light_that_frees_the_carrier_eV": {"HSE06": 4.76, "DD-r²SCAN": 4.98, "HISS": 5.41, "r²SCAN": 4.08}, "doubts_on_the_cross_section": "In HSE06 the capture releases over three times its relaxation energy, where one vibration gives far too little, and other routes usually take over. An attractive centre often captures much faster through its hydrogen-like states.", "direct_multiphonon_cross_section_at_300_K_cm²": {"HSE06": "under 1e-24", "DD-r²SCAN": "under 1e-24", "HISS": "under 1e-24", "r²SCAN": "under 1e-24"}, "in_HSE06": {"coupling_eV_per_u½Å": 0.024, "coupling_taken_at": "Al_C–v_C(0)", "Sommerfeld_factor_at_300_K": 17.0}}, "hole_capture": {"reaction": "Al_C–v_C(0) + h⁺ → Al_C–v_C(+1)", "centre": "neutral", "energy_released_eV": {"HSE06": 0.67, "DD-r²SCAN": 0.78, "HISS": 0.87, "r²SCAN": 0.32}, "barrier_rests_on_an_extended_curve_in": "HSE06, DD-r²SCAN and HISS", "barrier_on_the_curves_eV": {"DD-r²SCAN": "1.0 to 1.7, by where the extension begins", "HISS": "0.4 to 0.7, by where the extension begins"}, "Marcus's_barrier_eV": {"HSE06": 0.5, "DD-r²SCAN": 0.51, "HISS": 0.34, "r²SCAN": 0.45}, "emitted_light_eV": {"HSE06": 0.53, "DD-r²SCAN": 0.6, "HISS": 0.61, "r²SCAN": 0.28}, "its_width_at_0_K_eV": {"HSE06": 0.24, "DD-r²SCAN": 0.26, "HISS": 0.31, "r²SCAN": 0.16}, "absorbed_light_that_frees_the_carrier_eV": {"HSE06": 0.81, "DD-r²SCAN": 0.96, "HISS": 1.14, "r²SCAN": 0.36}, "doubts_on_the_cross_section": "In HSE06 the capture releases over three times its relaxation energy, where one vibration gives far too little, and other routes usually take over. The coupling is that of one of several orbitals of nearly the same energy, so the carrier's own may differ.", "direct_multiphonon_cross_section_at_300_K_cm²": {"HSE06": 6.6e-17, "r²SCAN": 1.2e-15}, "in_HSE06": {"coupling_eV_per_u½Å": 0.18, "coupling_taken_at": "Al_C–v_C(+1)", "Sommerfeld_factor_at_300_K": 1.0, "coefficient_at_300_K_cm³_per_s": 9.8e-10, "cross_section_cm²": {"150 K": 7.6e-17, "450 K": 7.9e-17}, "its_activation_energy_near_300_K_eV": 0.0}}, "agreement_between_methods": {"the_level_lies": {"in the gap's lower half": "HSE06, DD-r²SCAN, HISS and r²SCAN"}, "the_lower_barrier_on_the_curves_is": {"the hole's": "HSE06 and r²SCAN"}, "the_electron's_capture_is": {"inverted": "HSE06, DD-r²SCAN, HISS and r²SCAN"}, "the_hole's_capture_is": {"inverted": "HSE06, DD-r²SCAN, HISS and r²SCAN"}, "range_of_λ_among_the_hybrids_as_percent_of_its_mean": 66}, "atoms_in_HSE06": {"orbital_that_takes_the_carrier": "By Löwdin's projections at x = 0.5 and one k-point, which can make like atoms differ, it has 25% on C4 (mostly p) and 25% on C1 (mostly p), and 8% on the half of the atoms that is furthest from the defect.", "bonds_and_near_distances_that_change_most_Å_from_+1_to_0": ["C4–Al1 2.050 → 1.974", "C1–Al1 2.050 → 1.974", "C2–Al1 2.049 → 2.074", "C3–Al1 2.050 → 2.074", "C8–C5 1.543 → 1.524", "C6–C7 1.543 → 1.524"], "columns": "atom | place at x = 0, in Å from the defect's middle | move to x = 1, in Å | moments at x = 0 and 1, in μB", "nearest_atoms": ["Al1 | 0.00 0.00 0.00 | -0.05 0.02 -0.02 | 0.00 0.05", "C1 | -1.40 -0.54 -1.40 | 0.04 0.00 0.01 | -0.25 0.02", "C2 | 1.40 -1.40 -0.54 | -0.02 0.01 0.00 | 0.25 0.27", "C3 | 1.40 0.54 1.40 | -0.02 0.00 -0.01 | 0.25 0.27", "C4 | -1.40 1.40 0.54 | 0.04 -0.01 0.00 | -0.25 0.03", "C5 | -0.44 2.25 1.36 | -0.01 0.01 0.02 | -0.03 0.01", "C6 | -0.44 -1.36 -2.25 | -0.01 -0.02 -0.01 | -0.03 0.01", "C7 | -1.34 -2.24 -3.13 | 0.01 -0.01 -0.01 | -0.02 0.00", "C8 | -1.34 3.13 2.24 | 0.01 0.01 0.01 | -0.02 0.00"]}, "curves_in_HSE06": {"columns": "x | Q in u½Å | the cell's energy in eV above its own minimum, of Al_C–v_C(+1) | of Al_C–v_C(0). Brackets mark a point that the curve leaves out, as one charge's electrons are changing their state there or before it, and a dash one that wasn't obtained.", "points": ["-4.67 | -2.14 | 2.575 | –", "-3.34 | -1.53 | 1.381 | –", "-2.12 | -0.97 | 0.585 | –", "-1.00 | -0.46 | 0.135 | (0.312)", "0.00 | 0.00 | 0.000 | 0.139", "0.25 | 0.11 | 0.009 | 0.080", "0.50 | 0.23 | 0.035 | 0.036", "0.75 | 0.34 | 0.079 | 0.009", "1.00 | 0.46 | 0.141 | 0.000", "1.97 | 0.90 | 0.556 | 0.156", "2.88 | 1.32 | 1.199 | 0.623", "3.77 | 1.72 | (2.109) | 1.418", "4.66 | 2.14 | – | 2.615"]}, "host_crystal": {"primitive_cell_Å": ["0.0000 1.7799 -1.7799", "-1.7799 -1.7799 0.0000", "0.0000 1.7799 1.7799"], "supercell_matrix": [[-3, 0, 3], [-3, 0, -3], [-3, -6, -3]], "nearest_image_Å": 10.7, "means_over_directions_in_r²SCAN": {"optical_permittivity": 5.78, "static_permittivity": 5.78}, "masses_of_one_band_and_valley_in_HSE06": {"electron": {"density_of_states": 0.48, "harmonic_mean": 0.37}, "hole": {"density_of_states": 0.61, "harmonic_mean": 0.33}}}, "notes_on_the_results": {"notes_with_values_in_HSE06_unless_they_name_another_method": ["In HISS the range of the hole's barrier includes an extension from a point at which two orbitals seem to mix, which tends to be too high.", "In r²SCAN the carrier changes its orbital on the defect between the minima. The curves keep to one orbital, so barriers beyond that change are less sure.", "In r²SCAN a second electron changes its orbital between the two states, so a real capture probably passes through an excited state."]}, "run_times": ["HSE06 relaxation and search for lower electronic states in our DFT code, 3 runs (215 atoms): 60 to 91 s each on one H100.", "HSE06 in our DFT code: both charges' relaxations, the points of both curves, and the searches for lower electronic states (215 atoms): 246 s on one H100.", "HSE06 relaxation of the perfect supercell, and band edges in the primitive cell, in our DFT code (216 atoms): 9 s on one H200.", "HSE06 electron–phonon couplings with the band edges in our DFT code (215 atoms): 151 s on one H100.", "DD-r²SCAN in our DFT code: both charges' relaxations, the points of both curves, and the searches for lower electronic states (215 atoms): 289 s on one H100.", "DD-r²SCAN relaxation of the perfect supercell, and band edges in the primitive cell, in our DFT code (216 atoms): 15 s on one H200.", "HISS in our DFT code: both charges' relaxations, the points of both curves, and the searches for lower electronic states (215 atoms): 252 s on one H100.", "HISS relaxation of the perfect supercell, and band edges in the primitive cell, in our DFT code (216 atoms): 27 s on one H200.", "r²SCAN in our DFT code: both charges' relaxations, the points of both curves, and the searches for lower electronic states (215 atoms): 2,195 s on 32 vCPUs (AMD EPYC 9755).", "r²SCAN relaxation of the perfect supercell, and band edges in the primitive cell, in our DFT code (216 atoms): 27 s on 32 vCPUs (Intel Xeon)."]}